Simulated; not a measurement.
{"formula": "La4RhPt", "space_group": "C2/c", "property": "relaxed structure and formation energy", "method": {"name": "r²SCAN", "program": "dft", "known_error": "On alloys and other crystals with few anions or none in our tests, it missed measured formation enthalpies by 0.05 eV per atom and volumes by 1.5% on average. Its competing phases and elements may have used any of our builds. Put on one zero, their energies agreed within 0.13 meV per atom in nine of ten, but about one magnetic run in fifty ended in another state."}, "notes": ["A learned potential took the relaxation's first steps, and DFT finished it. No distortion of lower symmetry was looked for, except any that an order of spins or orbitals brings, so the crystal may be unstable against one.", "The values with spin–orbit coupling rest on a further run, with no atom moved. All the others leave it out.", "The hull is built from a list of measured and predicted phases of these elements, in the same method. Most of those were relaxed by a learned potential and then loosely by DFT, which in a few left the potential's cell as it was.", "In our tests the cohesive energies of 22 transition metals missed by 0.4 eV per atom on average, and a compound carries its elements' errors in proportion.", "The states at the Fermi level are averaged over about 0.1 eV.", "A label such as La1 counts that element's sites, in the structure's order.", "The formation energy is relative to double hcp La, fcc Rh and fcc Pt.", "Our list of phases has no other structure of this formula, so none was compared."], "values": {"formation_energy_eV_per_atom": -0.715, "energy_above_hull_meV_per_atom": 52, "cohesive_energy_eV_per_atom": 5.19, "band_gap_eV": 0.0, "states_at_fermi_level_per_eV_per_atom": 1.01, "unenhanced_sommerfeld_coefficient_mJ_per_K2_per_mol_of_atoms": 2.38, "density_g_per_cm3": 7.45, "volume_Å3_per_atom": 31.72, "magnetic_order": "none", "formation_energy_with_spin_orbit_eV_per_atom": -0.707, "band_gap_with_spin_orbit_eV": 0.0, "states_at_fermi_level_with_spin_orbit_per_eV_per_atom": 0.99, "dimensions_of_bonding": 3, "is_polar": false, "nearest_neighbours_Å": {"La–Rh": 2.72, "La–Pt": 2.87}, "neighbours": {"La1": "1 Rh at 2.72 Å, 1 Pt at 2.87 Å (Rh–La–Pt 101°) and 6 La at 3.71 to 3.90 Å", "La2": "2 Rh at 2.92 and 3.06 Å, 2 Pt at 2.98 and 3.05 Å and 6 La at 3.77 to 3.82 Å", "Rh": "6 La (2 at 2.72, 2 at 2.92 and 2 at 3.06 Å) [octahedron, uneven bonds, angles 79 to 104°]", "Pt": "6 La (2 at 2.87, 2 at 2.98 and 2 at 3.05 Å) [octahedron, angles 78 to 105°]"}, "lowest_mixture_of_other_formulas": [{"formula": "La7Pt3", "space_group": "P6_3mc", "share_of_atoms": 0.556, "formation_energy_eV_per_atom": -0.844, "structure_is_from": "the Materials Project"}, {"formula": "La5Rh3", "space_group": "P-1", "share_of_atoms": 0.444, "formation_energy_eV_per_atom": -0.67, "structure_is_from": "Alexandria"}], "energy_above_that_mixture_meV_per_atom": 52}, "structure": {"cell": {"a": 8.617, "b": 15.103, "c": 7.251, "beta": 126.23}, "sites": [["La", "8f", 0.225, 0.2134, 0.2254], ["La", "8f", 0.2483, 0.0375, 0.7523], ["Rh", "4e", 0, 0.0949, 0.25], ["Pt", "4e", 0, 0.5974, 0.25]], "relaxed_in": "r²SCAN", "before_relaxation": {"source": "a calculated one from the Alexandria database", "space_group": "C2/c", "cell": {"a": 8.592, "b": 15.385, "c": 7.224, "beta": 126.31}, "sites": [["La", "8f", 0.2324, 0.2087, 0.2355], ["La", "8f", 0.2485, 0.0441, 0.7483], ["Rh", "4e", 0, 0.0883, 0.25], ["Pt", "4e", 0, 0.5913, 0.25]]}}, "notes_on_the_results": {"notes": ["No lower state came from starting with parallel or opposed spins."]}, "run_times": {"relaxation_and_ground_state": ["The learned potential PET-MAD, first guess at the structure, which DFT may not use (12 atoms): 13 s on 4 vCPUs (AMD EPYC).", "r²SCAN single point, 2 runs (12 atoms): 25 s (90 k-points, light settings) and 85 s (36 k-points, spin-polarised) on 4 vCPUs (Intel Xeon).", "r²SCAN single point, 16 runs (12 atoms): from 13 s to 49 s (both of those: 90 k-points, spin-polarised, light settings) on 16 vCPUs, summing to 7.7 min.", "r²SCAN relaxation (12 atoms, 5×5×5 k-mesh, 8 steps): 37 s on 16 vCPUs (Intel Xeon).", "r²SCAN single point with band energies (12 atoms, 128 k-points, bands at 173 k-points): 62 s on 16 vCPUs (Intel Xeon).", "r²SCAN single point with density of states (12 atoms, 48 k-points, 384-point k-mesh for the density of states): 25 s on 16 vCPUs (Intel Xeon).", "r²SCAN+SOC single point with density of states (12 atoms, 48 k-points, 384-point k-mesh for the density of states): 1.7 min on 16 vCPUs (Intel Xeon).", "Together these used 3.2 vCPU-hours."]}}